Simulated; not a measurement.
{"formula": "HfSi", "space_group": "Pnma", "property": "relaxed structure and ground state", "method": {"name": "PBE", "program": "VASP 6.6.1", "in_general": "The crystal is relaxed with density functional theory in VASP, a plane-wave PAW code, using PBE, a GGA functional, with spin. DFT starts from a learned potential's guess (PET-MAD or PET-OMat) where that lies near the starting structure, and from the starting structure too where the guess goes far. A few collinear magnetic orders are tried wherever a moment survives, and the relaxation keeps the starting symmetry unless such an order lowers it. All this is at 0 K, for perfectly ordered crystals, without zero-point energy, spin–orbit coupling, a Hubbard U or long-range dispersion forces. VASP gives the energies, forces and stresses, and our own optimiser moves the atoms and the cell, with the stress corrected for the finite cutoff."}, "values": {"volume_Å3_per_atom": 17.19, "density_g_per_cm3": 9.98, "formation_energy_eV_per_atom": -0.81, "band_gap_eV": 0.0, "magnetic_order": "none"}, "structure": {"cell": {"a": 6.905, "b": 3.793, "c": 5.25}, "sites": [["Hf", "4c", 0.1756, 0.25, 0.126], ["Si", "4c", 0.0432, 0.25, 0.64]], "relaxed_in": "PBE", "starting_structure": "a measured one from the Crystallography Open Database", "before_relaxation": {"space_group": "Pnma", "cell": {"a": 6.889, "b": 3.772, "c": 5.223}, "sites": [["Hf", "4c", 0.178, 0.25, 0.124], ["Si", "4c", 0.04, 0.25, 0.63]]}}, "measured": ["Measured at an unlisted temperature: a = 6.889 Å, b = 3.772 Å and c = 5.223 Å (Russian Metallurgy, page 128, 1969; COD 1538648). The relaxed volume is 1.3% larger. In the measured cell, the relaxed fractional coordinates put every atom within 0.06 Å of its measured place."], "notes_on_the_results": {"notes": ["Relaxed HfSi: space group Pnma, 8 atoms in the primitive cell, 17.19 Å³ per atom, 9.98 g/cm³", "Neighbours: Hf has 7 Si at 2.71 to 2.90 Å and 10 Hf at 3.35 to 3.79 Å. Si has 2 Si at 2.47 Å and 7 Hf at 2.71 to 2.90 Å.", "Formation energy: −0.810 eV per atom, from hcp Hf (space group P6_3/mmc) and Si (space group Fd-3m).", "Magnetism: no moments. No lower state came from starting with parallel spins.", "Band gap (PBE): none, as the valence and conduction bands overlap, by at least 0.57 eV. The density of states at the Fermi level, averaged over about 0.1 eV, is 0.21 per eV per atom."]}, "run_times": {"this_calculation": ["VASP, PBE single point, 4 runs (8 atoms): from 12 s (168 k-points, light settings) to 33 s (360 k-points) on 16 vCPUs (AMD EPYC), summing to 86 s.", "The learned potential PET-OMat, finite-difference Hessian to precondition DFT's relaxation, 2 runs (8 atoms): 8 s each on 4 vCPUs (Intel Xeon).", "VASP, PBE relaxation, 2 runs (8 atoms): 51 s (144 k-points, 3 steps) and 65 s (360 k-points, 2 steps) on 16 vCPUs (AMD EPYC).", "VASP, PBE single point with band energies (8 atoms, 320 k-points, bands at 676 k-points): 3.0 min on 16 vCPUs (AMD EPYC).", "Together these used 1.7 vCPU-hours."]}}